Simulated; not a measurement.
{"formula": "Ca2As2O7", "space_group": "C2/m", "property": "refractive index and optical absorption", "method": {"name": "r²SCAN by independent particles, moved to HSE06's gap, without excitons, local fields, phonons or spin–orbit coupling", "program": "dft", "known_error": "In our tests on 54 crystals with direct gaps over 1.2 eV, it missed the refractive index measured below the gap by 3% on average, while Abbe numbers were about a quarter too high, and absorption near the edge was often only half the measured."}, "notes": ["The remaining notes are on the crystal's structure and ground state.", "A real form can lie above another if it is made at high pressure or temperature. DFT can also misrank two forms, as r²SCAN puts rutile above anatase, and hcp Co above bcc.", "The gap in r²SCAN is typically 20 to 30% too narrow, by our tests."], "caution": "The crystal's structure or ground state is in some doubt; see the notes after the results.", "structure": {"cell": {"a": 7.064, "b": 9.321, "c": 4.909, "beta": 101.5}, "sites": [["Ca", "4g", 0, 0.3067, 0], ["As", "4i", 0.226, 0, 0.4092], ["O", "2c", 0, 0, 0.5], ["O", "4i", 0.381, 0, 0.7135], ["O", "8j", 0.234, 0.1494, 0.2236]], "relaxed_in": "r²SCAN", "starting_structure": "a calculated one from the Materials Project"}, "values": {"refractive_index_at_long_wavelengths": 1.68, "electronic_permittivity": 2.83, "refractive_index_at_589_nm": 1.7, "refractive_index_at_589_nm_by_polarisation": {"at 18° from c": 1.69, "at 30° from a": 1.7, "along b": 1.71}, "birefringence_at_long_wavelengths": 0.017, "birefringence_at_589_nm": 0.016, "abbe_number": 54, "onset_of_direct_absorption_at_1_per_μm_eV": 5.79, "onset_above_band_gap_eV": 0.09, "onset_of_direct_absorption_at_10_per_μm_eV": 6.75, "direct_absorption_at_589_nm_per_μm": 0, "efficiency_of_an_ideal_solar_cell_0.5_μm_thick_by_direct_absorption_percent": 0.0}, "ground_state": {"method": "r²SCAN", "program": "dft", "energy_above_hull_meV_per_atom": 9, "magnetic_order": "none"}, "notes_on_the_results": {"notes": ["Every transition is moved up by 1.22 eV, which makes the least direct gap 5.71 eV, as in HSE06. That is also its band gap.", "The transition across r²SCAN's least direct gap, at Γ, is allowed: its Kane energy 2|p|²/m is 1.2 eV, as a mean over polarisations.", "Some polarisation reaches 1 per μm at 5.72 eV, and at 6.42 eV all of them do, a spread of 0.70 eV.", "Up to 13 eV, the mean ε₂, smoothed, has peaks of 2.0 at 8.6 eV, 3.9 at 11.2 eV and 3.9 at 11.9 eV.", "The onsets share the error of HSE06's gap. In our tests on crystals other than halides to which it gave 4 to 6 eV, HSE06 missed 14 measured band gaps by 0.4 eV on average, nearly always too narrow, and 28 edges of absorption by as much, either way.", "The remaining notes are on the crystal's structure and ground state.", "The crystal lies 9 meV per atom above another structure of this formula, one built by analogy with a form of Ca₂V₂O₇, in space group P-1."]}, "run_times": {"this_property": ["HSE06 single point (11 atoms, 36 k-points): 11 s on 16 vCPUs (AMD EPYC).", "r²SCAN single point with independent-particle optics, 2 runs (11 atoms, 120 k-points): 23 s (1 k-point for the optics, 30 empty bands) and 4.8 min (45 empty bands) on 4 vCPUs (AMD EPYC).", "Together these used 24 vCPU-minutes."]}}